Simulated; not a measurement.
{"formula": "K2LiReO4", "space_group": "I-4", "property": "refractive index and optical absorption", "method": {"name": "r²SCAN by independent particles, moved to HSE06's gap, without excitons, local fields, phonons or spin–orbit coupling", "program": "dft", "known_error": "In our tests on 54 crystals with direct gaps over 1.2 eV, it missed the refractive index measured below the gap by 3% on average, while Abbe numbers were about a quarter too high, and absorption near the edge was often only half the measured."}, "notes": ["If p, d or f levels of Re form a band edge, spin–orbit coupling mixes them, which can brighten a weak or forbidden transition, though not one that parity forbids.", "The onsets share the error of HSE06's gap. In our tests on 25 oxides of early transition metals to which it gave 2 to 4 eV, HSE06 missed the measured gap, mostly an edge of absorption, by 0.4 eV on average, and was usually too wide.", "Coordinates of k are in the reciprocal axes of the conventional cell.", "The remaining notes are on the crystal's structure and ground state.", "The gap in r²SCAN is typically 20 to 30% too narrow, by our tests."], "caution": "Some of these results are doubtful; see the notes after them.", "values": {"refractive_index_at_long_wavelengths": 1.89, "electronic_permittivity": 3.56, "refractive_index_at_589_nm": 1.95, "refractive_index_at_589_nm_by_polarisation": {"across c": 1.98, "along c": 1.89}, "birefringence_at_long_wavelengths": 0.091, "birefringence_at_589_nm": 0.091, "abbe_number": 15, "onset_of_direct_absorption_at_1_per_μm_eV": 3.06, "onset_above_band_gap_eV": 0.1, "onset_of_direct_absorption_at_10_per_μm_eV": 3.1, "direct_absorption_at_589_nm_per_μm": 0, "efficiency_of_an_ideal_solar_cell_0.5_μm_thick_by_direct_absorption_percent": 3.3}, "structure": {"cell": {"a": 5.934, "c": 7.075}, "sites": [["K", "2a", 0, 0, 0], ["K", "2c", 0, 0.5, 0.25], ["Li", "2b", 0, 0, 0.5], ["Re", "2d", 0, 0.5, 0.75], ["O", "8g", 0.1279, 0.238, 0.6719]], "relaxed_in": "r²SCAN", "starting_structure": "a calculated one from the Alexandria database"}, "ground_state": {"method": "r²SCAN", "program": "dft", "energy_above_hull_meV_per_atom": 71, "magnetic_order": "none"}, "notes_on_the_results": {"notes": ["Every transition is moved up by 1.03 eV, which makes the least direct gap 3.06 eV, as in HSE06. The band gap in HSE06 is 2.96 eV, and without phonons nothing is absorbed between the two.", "The transition across r²SCAN's least direct gap, at a point near k = (0.4, 0.16, 0.38), is weak: its Kane energy 2|p|²/m is 0.04 eV, as a mean over polarisations (0.05 across c and 0.03 along c). The first transition at that point whose mean Kane energy is 1 eV or more lies 2.47 eV higher. But absorption is strong just above that gap, so the transition across the least direct gap doesn't describe the edge.", "Up to 10 eV, the mean ε₂, smoothed by 0.1 eV, has peaks of 1.2 at 3.3 eV, 5.3 at 6.0 eV, 5.9 at 7.3 eV and 3.1 at 8.8 eV.", "Sunlight (AM1.5G) offers 2.1 mA/cm² above the band gap of 2.96 eV, of which a film 500 nm thick on a mirror, with no reflection at its front, absorbs 1.4 by direct transitions. With only the radiative loss of a perfect absorber with that gap, a film's efficiency would be 3.3%.", "Spin–orbit coupling, which is left out, narrows the least direct gap by 0.12 eV, and may move the onsets by as much."]}, "run_times": {"this_property": ["HSE06 single point with band energies (8 atoms, 108 k-points, bands at 5 k-points): 19 s on 16 vCPUs (Intel Xeon).", "r²SCAN single point with independent-particle optics (8 atoms, 5×5×5 k-mesh, 62 bands, k·p interpolation between the k-points): 26 s on 4 vCPUs (Intel Xeon).", "r²SCAN single point with independent-particle optics (8 atoms, 5×5×5 k-mesh, 1 k-point for the optics, 18 empty bands): 8 s on 4 vCPUs (Intel Xeon).", "Together these used 7.3 vCPU-minutes."]}}